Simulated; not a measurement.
{"formula": "Cs2PdBi2", "space_group": "Cmcm", "property": "effective masses", "method": {"name": "r²SCAN+rVV10 without spin–orbit coupling or phonons, as the bare bands' conductivity masses, averaged over each edge's carriers at 300 K", "program": "The DFT code and BoltzTraP2 26.3.1", "known_error": "Without spin–orbit coupling, masses in compounds of Tl, Pb, Bi, Po or At can be far off, and in our tests on two lead chalcogenides were about four times the measured ones or more."}, "notes": ["A carrier's mass is the harmonic mean over directions.", "The distance to the next band is the least at one k-point, among the states within 0.1 eV of the edge.", "Spin–orbit coupling on its heavy atoms can change the masses markedly.", "Spin–orbit coupling splits a degenerate valence top, and can make the holes' density-of-states mass lighter.", "Coordinates of k are in the reciprocal axes of the conventional cell."], "caution": "Some of these results are doubtful; see the notes after them.", "values": {"electron_mass_mₑ": 0.28, "electron_masses_by_direction_mₑ": {"along a": 0.11, "along c": 0.73, "along b": 4.3}, "electron_density_of_states_mass_mₑ": 1.1, "effective_density_of_conduction_states_at_300_K_per_cm3": 2.8e+19, "conduction_bottom_at": "near k = (0.48, 0, 0)", "distance_to_the_next_conduction_band_eV": 0.09, "hole_mass_mₑ": 1.6, "hole_masses_by_direction_mₑ": {"along c": 0.89, "along a": 2.3, "along b": 3.8}, "hole_density_of_states_mass_mₑ": 4.7, "effective_density_of_valence_states_at_300_K_per_cm3": 2.6e+20, "valence_top_at": "zone-boundary point k = (0, 0, 0.5)", "distance_to_the_next_valence_band_eV": 0.0}, "structure": {"cell": {"a": 7.584, "b": 15.172, "c": 6.929}, "sites": [["Cs", "4c", 0, 0.1933, 0.25], ["Cs", "4c", 0, 0.6081, 0.25], ["Pd", "4a", 0, 0, 0], ["Bi", "8g", 0.195, 0.8986, 0.25]], "relaxed_in": "r²SCAN+rVV10", "starting_structure": "a calculated one from the Materials Project"}, "ground_state": {"method": "r²SCAN+rVV10", "program": "dft", "energy_above_hull_meV_per_atom": 0, "magnetic_order": "none"}, "notes_on_the_results": {"notes": ["Two bands meet at the valence top.", "With spin–orbit coupling the valence top is at Γ, so the holes' masses may differ from these.", "The remaining notes are on the crystal's structure and ground state.", "Spin–orbit coupling narrows the gap in r²SCAN+rVV10 little, if at all. In our tests on such compounds of Pb, Bi or Po, that gap was typically 20 to 30% narrower than HSE06's, which may itself be too wide."]}, "run_times": {"this_property": ["r²SCAN+rVV10 single point with band energies, 6 runs (10 atoms, 72 k-points): from 8 s (bands at 32 k-points) to 24 s (bands at 258 k-points) on 16 vCPUs (AMD EPYC), summing to 1.8 min.", "r²SCAN+rVV10 single point with band energies (10 atoms, 72 k-points, bands at 1 k-point): 15 s on 4 vCPUs (AMD EPYC).", "BoltzTraP2, band interpolation and Boltzmann transport (10 atoms, 6 bands, 688 irreducible k-points): 19 s on 4 vCPUs (Intel Xeon).", "Together these used 31 vCPU-minutes."]}}